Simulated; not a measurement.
{"formula": "CsSiB3O7", "space_group": "Pna2_1", "property": "band gap", "method": {"name": "HSE06, without phonons or spin–orbit coupling, but for the values that name the coupling", "program": "dft"}, "structure": {"cell": {"a": 9.286, "b": 10.051, "c": 6.953}, "sites": [["Cs", "4a", 0.0094, 0.181, 0], ["Si", "4a", 0.2347, 0.3874, 0.4859], ["B", "4a", 0.0423, 0.7084, 0.9571], ["B", "4a", 0.1608, 0.5527, 0.1867], ["B", "4a", 0.178, 0.5068, 0.8496], ["O", "4a", 0.0811, 0.6615, 0.151], ["O", "4a", 0.0953, 0.6127, 0.8083], ["O", "4a", 0.1073, 0.8385, 0.9222], ["O", "4a", 0.1133, 0.2777, 0.441], ["O", "4a", 0.2009, 0.5272, 0.3727], ["O", "4a", 0.2073, 0.47, 0.0395], ["O", "4a", 0.2407, 0.4266, 0.7144]], "relaxed_in": "r²SCAN", "starting_structure": "a measured one from the Crystallography Open Database"}, "values": {"band_gap_eV": 7.32, "gap_type": "direct", "valence_top_at": "Γ", "conduction_bottom_at": "Γ", "least_direct_gap_eV": 7.32, "band_gap_with_spin_orbit_eV": 7.32}, "ground_state": {"method": "r²SCAN", "program": "dft", "energy_above_hull_meV_per_atom": 0, "band_gap_eV": 6.22, "magnetic_order": "none"}, "notes_on_the_results": {"notes": ["Spin–orbit coupling doesn't change the gap in r²SCAN on this structure, and so is taken not to change HSE06's."], "on_the_method": {"known_error": "In our tests on 19 crystals other than halides to which it gave over 6 eV, HSE06 missed the measured gap, mostly an edge of absorption, by 0.65 eV on average, and was usually too narrow."}}, "run_times": {"this_property": ["HSE06 single point with band energies (48 atoms, 12 k-points, bands at 6 k-points): 35 s on 32 vCPUs (AMD EPYC).", "r²SCAN+SOC single point with band energies (48 atoms, 16 k-points, with a search for the band edges over many further k-points): 3.5 min on 16 vCPUs (AMD EPYC).", "Together these used 75 vCPU-minutes.", "Of these, the runs added for a study of the band edges with spin–orbit coupling (methods run: r²SCAN+SOC) used 56 vCPU-minutes.", "A calculation may also rest on runs that weren't added for it."]}}